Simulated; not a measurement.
{"material": "Cu(111) on Mo₂N(100) (anti-anatase structure)", "family": "metal films on conducting carbides and nitrides", "design": {"metal": "Cu(111)", "substrate": "Mo2N(100)"}, "interface": "Cu(111) on Mo₂N(100) (anti-anatase structure)", "metal_structure": "fcc", "model": "A clean film on a clean face, at 0 K. It is strained to a common cell with at least six of its atoms to a layer, and never to a smaller one or a multiple of that, even where the two lattices match, so it usually meets the face at many different sites. The work of adhesion is the work to part them, or twice the metal's surface energy if that is less. The contact angle follows from it by the Young–Dupré equation.", "method": "r²SCAN+rVV10 with PAW at 450 eV, in the DFT code. The learned potential PET-MAD searched for the face's reconstruction and the film's placing, and DFT relaxed the lowest that it found, with the ceramic's lower half held and the film's outer layers rigid. There is no dipole correction. Each material's crystal and surface energy, and an insulator's band edges, were calculated once beforehand, and aren't among this design's timed runs.", "check_against_measurements": {"summary": "The work of adhesion was compared with published wetting, mostly read at second hand (Samsonov 1980, Xiao 1996, Nicholas 1998, Frage 2002, and others). Nearly all is of liquid drops, whose works were divided by 0.78, the median ratio of the liquids' measured tensions to the calculated surface energies. Only six pairs on these crystals were scored, too few for a verdict. Changes between Ag, Cu, Co and Ni on TiN were 0.89 J/m² off, against 1.68 for predicting none. The one change of substrate was 2.7 J/m² off, against a single doubtful angle for Co on ZrN, so the least change is supported only for a change of metal. On TiN and TiC, Ag, Cu, Co and Sn came out 0.5 to 1.2 J/m² too high. Pairs that reacted in the laboratory or were disputed were left out, though some are allowed here, such as Co on TiC. The angle was not scored, and the height is unchecked. Those six are all on the rock salt structure. Two that were found later, Cu on Mo₂C and Ag on Ti₂SnC, were missed by 0.1 and 0.2 J/m². The second was calculated to wet fully, so its value is just twice silver's surface energy. The other structures are unchecked, as are films of Sb, Bi and compounds.", "properties": {"work of adhesion": {"bar": "missed, with an error in a change of 1.30 J/m² where at most 0.45 was allowed, on 4 independent changes where 8 were needed", "least_change_taken_as_resolved": "1.5 J/m²"}}}, "work_of_adhesion_J_per_m2": 3.07, "work_to_part_J_per_m2": 3.07, "work_to_part_before_sides_relax_J_per_m2": 3.63, "work_to_part_by_PET_MAD_J_per_m2": 2.47, "given_back_as_sides_relax_J_per_m2": {"film": 0.27, "ceramic": 0.29}, "contact_angle_degrees": 49, "metal_surface_energy_J_per_m2": 1.85, "ceramic_surface_energy_mean_of_both_faces_J_per_m2": 2.39, "first_layer_above_highest_ceramic_atom_angstrom": 2.31, "first_layer_to_nearest_ceramic_atom": {"Cu–Mo": {"least_angstrom": 2.6, "mean_angstrom": 2.62, "film_atoms": 6, "film_atoms_near_the_least": 6, "near_means_within_angstrom": 0.35}, "Cu–N": {"least_angstrom": 2.55, "mean_angstrom": 3.07, "film_atoms": 6, "film_atoms_near_the_least": 2, "near_means_within_angstrom": 0.35}}, "in_the_top_angstrom_of_a_cell_of_the_bare_face": "2 N and 4 Mo", "area_angstrom2": 33.6, "film_principal_strains": [0.0463, -0.026], "angle_as_laid_between_film_shortest_in_plane_bond_and_face_shortest_repeat_degrees": 31.8, "k_mesh": [6, 3, 1], "crystals": ["Mo₂N is indexed in I41/amd, with a = 4.248 Å, c = 7.903 Å, as DFT relaxed it. It started from the Crystallography Open Database's entry 1541975, which PET-MAD relaxed first."], "structure_relaxed_by_PET_MAD": {"cell_angstrom": [[4.248, 0.0, 0.0], [0.0, 7.903, 0.0], [0.0, 0.0, 26.021]], "elements": ["Mo", "Mo", "Mo", "Mo", "N", "N", "Mo", "Mo", "Mo", "Mo", "N", "N", "Mo", "Mo", "Mo", "Mo", "N", "N", "Mo", "Mo", "Mo", "Mo", "N", "N", "Cu", "Cu", "Cu", "Cu", "Cu", "Cu", "Cu", "Cu", "Cu", "Cu", "Cu", "Cu", "Cu", "Cu", "Cu", "Cu", "Cu", "Cu", "Cu", "Cu", "Cu", "Cu", "Cu", "Cu"], "positions_angstrom": [[2.125, 0.014, 5.732], [2.125, 4.14, 5.71], [0.0, 1.969, 5.732], [0.001, 5.746, 5.711], [2.124, 2.104, 5.5], [0.001, 7.781, 5.5], [0.0, 3.841, 7.729], [0.0, 0.11, 7.729], [2.124, 6.038, 7.729], [2.124, 1.866, 7.729], [0.0, 5.928, 7.729], [2.124, 3.952, 7.729], [2.124, 7.709, 9.894], [2.124, 4.039, 9.994], [0.002, 2.176, 9.899], [-0.001, 5.84, 9.991], [2.125, 1.913, 9.85], [-0.005, 0.066, 9.85], [-0.001, 3.77, 11.992], [0.002, 0.119, 11.94], [2.123, 6.123, 11.992], [2.125, 1.872, 11.938], [-0.003, 5.909, 12.049], [2.119, 3.981, 12.053], [8.433, 9.634, 14.036], [6.307, 8.135, 14.028], [8.435, 12.187, 14.584], [6.31, 10.928, 14.368], [8.432, 14.724, 14.349], [6.31, 13.47, 14.578], [5.661, 9.507, 16.313], [7.786, 8.244, 16.301], [5.698, 12.128, 16.502], [7.794, 10.779, 16.426], [5.667, 14.875, 16.421], [7.819, 13.531, 16.5], [7.188, 9.534, 18.465], [5.064, 8.217, 18.465], [7.188, 12.168, 18.465], [5.064, 10.851, 18.465], [7.188, 14.803, 18.465], [5.064, 13.486, 18.465], [8.604, 9.534, 20.521], [6.48, 8.217, 20.521], [8.604, 12.168, 20.521], [6.48, 10.851, 20.521], [8.604, 14.803, 20.521], [6.48, 13.486, 20.521]]}, "structure_relaxed_by_DFT": {"cell_angstrom": [[4.248, 0.0, 0.0], [0.0, 7.903, 0.0], [0.0, 0.0, 26.021]], "elements": ["Mo", "Mo", "Mo", "Mo", "N", "N", "Mo", "Mo", "Mo", "Mo", "N", "N", "Mo", "Mo", "Mo", "Mo", "N", "N", "Mo", "Mo", "Mo", "Mo", "N", "N", "Cu", "Cu", "Cu", "Cu", "Cu", "Cu", "Cu", "Cu", "Cu", "Cu", "Cu", "Cu", "Cu", "Cu", "Cu", "Cu", "Cu", "Cu", "Cu", "Cu", "Cu", "Cu", "Cu", "Cu"], "positions_angstrom": [[2.125, 0.014, 5.732], [2.125, 4.14, 5.71], [0.0, 1.969, 5.732], [0.001, 5.746, 5.711], [2.124, 2.104, 5.5], [0.001, 7.781, 5.5], [0.0, 3.841, 7.729], [0.0, 0.11, 7.729], [2.124, 6.038, 7.729], [2.124, 1.866, 7.729], [0.0, 5.928, 7.729], [2.124, 3.952, 7.729], [2.119, 7.734, 9.895], [2.119, 4.05, 9.941], [-0.005, 2.143, 9.894], [-0.005, 5.829, 9.942], [2.12, 1.946, 9.884], [-0.003, 0.028, 9.884], [-0.004, 3.789, 11.982], [-0.007, 0.12, 11.975], [2.12, 6.081, 11.982], [2.118, 1.845, 11.977], [-0.003, 5.91, 11.989], [2.121, 3.959, 11.987], [8.448, 9.65, 14.008], [6.324, 8.118, 14.009], [8.444, 12.188, 14.536], [6.32, 10.918, 14.359], [8.444, 14.75, 14.356], [6.32, 13.48, 14.536], [5.672, 9.506, 16.282], [7.796, 8.255, 16.281], [5.71, 12.144, 16.463], [7.81, 10.798, 16.395], [5.686, 14.868, 16.394], [7.834, 13.522, 16.463], [7.204, 9.539, 18.426], [5.08, 8.222, 18.426], [7.204, 12.173, 18.426], [5.08, 10.856, 18.426], [7.204, 14.808, 18.426], [5.08, 13.49, 18.426], [8.62, 9.539, 20.482], [6.496, 8.222, 20.482], [8.62, 12.173, 20.482], [6.496, 10.856, 20.482], [8.62, 14.808, 20.482], [6.496, 13.49, 20.482]]}, "run_times": ["search of a film's placings with PET-MAD (48 atoms): 43 s on 16 vCPUs (AMD EPYC).", "r²SCAN+rVV10 relaxation of a slab, 5 runs (24 to 48 atoms): 26 to 149 s each on 16 vCPUs (AMD EPYC)."]}